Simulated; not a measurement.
{"formula": "Ti6ZnSb", "space_group": "P-6m2", "property": "plasma frequency and Fermi velocity", "method": {"name": "r²SCAN", "program": "The DFT code and BoltzTraP2 26.3.1", "known_error": "In our tests on 28 metals, its plasma frequencies missed the measured ones by 13% in the median and were mostly too high, most of all in the magnets Fe and FeSn, at 1.7 and 2.6 times the measured."}, "notes": ["BoltzTraP2 interpolated the bands from 352 irreducible k-points. The sums over the Fermi surface are at 300 K, without spin–orbit coupling. The plasma frequency is Drude's, unscreened. All electrons are taken to have one mean free path λ, which isn't calculated. Correlations that make electrons heavier are left out.", "These are the figures of the magnetic order that is given, and can change much with that order."], "caution": "The crystal's structure or ground state is in some doubt; see the notes after the results.", "values": {"plasma_frequency_eV": 1.91, "rms_fermi_velocity_1e5_m_per_s": 1.78, "resistivity_times_mean_free_path_1e-16_ohm_m2": 25.5, "lowest_plasma_frequency_eV": 1.4, "highest_plasma_frequency_eV": 2.66, "resistivity_times_mean_free_path_along_best_axis_1e-16_ohm_m2": 13.5, "resistivity_times_mean_free_path_along_worst_axis_1e-16_ohm_m2": 46.0}, "structure": {"cell": {"a": 5.765, "c": 4.703}, "sites": [["Ti", "3j", 0.4998, 0.5002, 0], ["Ti", "3k", 0.8349, 0.1651, 0.5], ["Zn", "1a", 0, 0, 0], ["Sb", "1d", "1/3", "2/3", 0.5]], "relaxed_in": "r²SCAN", "starting_structure": "a calculated one from the Alexandria database"}, "ground_state": {"method": "r²SCAN", "program": "dft", "energy_above_hull_meV_per_atom": 29, "magnetic_order": "antiferromagnetic", "kind_of_order_is_decided_in_this_method": false}, "notes_on_the_results": {"notes": ["The plasma frequency is 1.40 eV in the ab plane and 2.66 along c, with a root mean square of 1.91. On their own k-mesh, these sums have 0.75 states per eV and atom at the Fermi level.", "The resistivity times λ is 46.0 × 10⁻¹⁶ Ω m² in the ab plane and 13.5 along c, with a harmonic mean of 25.5.", "The remaining notes are on the crystal's structure and ground state.", "The magnetic order is undecided, since the lowest states are too close to rank with confidence. Only some starts reach its moments, and DFT often gives such a metal moments that the real one lacks, so this one's may not be real."]}, "run_times": {"this_property": ["r²SCAN single point with band energies, 5 runs (16 atoms, 550 k-points, spin-polarised): from 63 s (bands at 60 k-points) to 5.0 min (bands at 320 k-points) on 16 vCPUs, summing to 13 min.", "BoltzTraP2, band interpolation and Boltzmann transport, 3 runs (16 atoms, 30 bands): from 7 s (60 irreducible k-points) to 8 s (352 irreducible k-points) on 4 vCPUs (AMD EPYC), summing to 22 s.", "Together these used 3.5 vCPU-hours."]}}